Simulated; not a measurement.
{"formula": "CuF3", "space_group": "Im-3", "property": "phonon spectrum", "method": {"name": "harmonic phonons by finite displacements in r²SCAN", "program": "The DFT code for the forces and phonopy 4.13 for the interpolation, with our own scripts for the force constants and sums", "known_error": "In our tests of r²SCAN on magnetic insulators, mostly with a U, the highest optical frequency at Γ, without any longitudinal shift, was typically 1% from the measured one and at worst 35% (17 crystals), and the entropy, which lacks the spins' part, up to 22% too low (4)."}, "notes": ["The force constants are from frozen waves at 3 distinct wavevectors, on a superlattice that is at least 12 Å across.", "The LO–TO splitting is from Born charges and ε∞ found by perturbation theory with PBEsol+U, on the crystal as relaxed in PBEsol+U, with a U of 7 eV on Cu, so the longitudinal modes and the highest frequency are less sure than the rest.", "The optical frequencies at Γ are without the shift of the longitudinal modes.", "The sums over the modes are given whether or not the crystal survives to each temperature, and leave out anharmonicity, thermal expansion and the spins' part.", "An instability between the calculated wavevectors could be missed, as could a weak one to a uniform strain.", "The Debye temperature is that of a Debye spectrum with the same mean frequency, and can lie far from the usual one, which rests on the sound waves.", "The dispersion's lines are in the reciprocal axes of the conventional cell, and run from Γ up to the wave that doubles the primitive cell. A point with * is interpolated, which is least sure for the lowest branches, and can make a real mode imaginary. At ζ = 0 the longitudinal modes have their shift for that direction.", "The remaining notes are on the crystal's structure and ground state.", "r²SCAN can choose the wrong magnetic order, or give one to a crystal that really has none."], "caution": "The crystal's structure or ground state is in some doubt; see the notes after the results.", "structure": {"cell": {"a": 7.2}, "sites": [["Cu", "8c", 0.25, 0.25, 0.25], ["F", "24g", 0, 0.1943, 0.297]], "relaxed_in": "r²SCAN", "starting_structure": "a calculated one from the Open Quantum Materials Database"}, "values": {"has_imaginary_modes": false, "highest_frequency_cm-1": 612, "optical_frequencies_at_gamma_cm-1": [112, 112, 158, 159, 159, 170, 170, 170, 187, 187, 187, 208, 215, 215, 215, 229, 229, 229, 240, 240, 240, 268, 268, 268, 273, 314, 314, 386, 386, 386, 390, 390, 390, 473, 473, 473, 533, 541, 541, 545, 545, 545, 548, 548, 548], "highest_longitudinal_frequency_at_gamma_cm-1": 612, "frequencies_at_zone_boundary_cm-1": {"N": [83, 86, 110, 117, 135, 139, 141, 144, 150, 163, 171, 184, 186, 193, 206, 212, 216, 223, 235, 239, 240, 248, 251, 261, 280, 285, 302, 303, 314, 318, 323, 327, 340, 346, 389, 393, 490, 490, 521, 523, 525, 526, 543, 543, 585, 586, 587, 588], "H": [89, 89, 89, 97, 97, 97, 120, 120, 120, 191, 191, 192, 201, 201, 201, 229, 229, 229, 230, 230, 230, 241, 241, 250, 250, 250, 267, 302, 302, 302, 374, 374, 374, 398, 412, 412, 472, 472, 518, 518, 518, 541, 541, 541, 545, 545, 545, 571]}, "dispersion_cm-1": {"(ζ, 0, 0)": {"ζ = 0": [0, 0, 0, 112, 112, 158, 159, 159, 170, 170, 170, 187, 187, 187, 208, 215, 215, 216, 229, 229, 229, 240, 240, 240, 268, 268, 273, 280, 314, 314, 386, 386, 386, 390, 390, 391, 473, 473, 473, 533, 541, 541, 545, 545, 545, 548, 548, 612], "ζ = 1/2*": [58, 58, 109, 112, 123, 134, 137, 143, 146, 160, 174, 189, 197, 205, 210, 210, 216, 220, 224, 224, 238, 248, 258, 262, 267, 269, 282, 300, 307, 318, 325, 340, 381, 383, 396, 402, 473, 496, 497, 504, 538, 543, 545, 546, 562, 563, 580, 585], "ζ = 1": [89, 89, 89, 97, 97, 97, 120, 120, 120, 191, 191, 192, 201, 201, 201, 229, 229, 229, 230, 230, 230, 241, 241, 250, 250, 250, 267, 302, 302, 302, 374, 374, 374, 398, 412, 412, 472, 472, 518, 518, 518, 541, 541, 541, 545, 545, 545, 571]}, "(ζ, ζ, 0)": {"ζ = 0": [0, 0, 0, 112, 112, 158, 159, 159, 170, 170, 170, 187, 187, 187, 208, 215, 215, 216, 229, 229, 229, 240, 240, 240, 268, 268, 273, 280, 314, 314, 386, 386, 386, 390, 390, 391, 473, 473, 473, 533, 541, 541, 545, 545, 545, 548, 548, 612], "ζ = 1/4*": [42, 70, 82, 122, 124, 127, 148, 153, 153, 178, 179, 189, 191, 194, 199, 212, 212, 214, 226, 232, 234, 256, 258, 265, 266, 268, 268, 291, 311, 313, 359, 363, 363, 372, 388, 392, 483, 484, 497, 524, 526, 540, 542, 547, 561, 569, 571, 606], "ζ = 1/2": [83, 86, 110, 117, 135, 139, 141, 144, 150, 163, 171, 184, 186, 193, 206, 212, 216, 223, 235, 239, 240, 248, 251, 261, 280, 285, 302, 303, 314, 318, 323, 327, 340, 346, 389, 393, 490, 490, 521, 523, 525, 526, 543, 543, 585, 586, 587, 588]}, "(ζ, ζ, ζ)": {"ζ = 0": [0, 0, 0, 112, 112, 158, 159, 159, 170, 170, 170, 187, 187, 187, 208, 215, 215, 216, 229, 229, 229, 240, 240, 240, 268, 268, 273, 280, 314, 314, 386, 386, 386, 390, 390, 391, 473, 473, 473, 533, 541, 541, 545, 545, 545, 548, 548, 612], "ζ = 1/2*": [112, 112, 112, 124, 124, 150, 150, 150, 158, 158, 158, 163, 204, 204, 204, 220, 220, 220, 224, 224, 245, 256, 256, 256, 303, 303, 303, 317, 317, 317, 323, 326, 326, 344, 344, 344, 522, 522, 522, 525, 525, 526, 526, 526, 595, 599, 599, 599], "ζ = 1": [89, 89, 89, 97, 97, 97, 120, 120, 120, 191, 191, 192, 201, 201, 201, 229, 229, 229, 230, 230, 230, 241, 241, 250, 250, 250, 267, 302, 302, 302, 374, 374, 374, 398, 412, 412, 472, 472, 518, 518, 518, 541, 541, 541, 545, 545, 545, 571]}}, "density_of_states": {"bin_width_cm-1": 40, "percent_of_modes": [0, 2, 7, 11, 9, 14, 11, 8, 6, 7, 0, 1, 7, 10, 7, 1]}, "mean_frequency_cm-1": 307, "mean_frequency_by_element_cm-1": {"Cu": 286, "F": 313}, "debye_temperature_of_the_mean_frequency_K": 588, "widest_gap_cm-1": 60, "branch_groups": [{"branches": 36, "range_cm-1": [0, 412], "kinetic_energy_percent": {"F": 71, "Cu": 29}}, {"branches": 12, "range_cm-1": [472, 612], "kinetic_energy_percent": {"F": 86, "Cu": 14}}], "zero_point_energy_meV_per_atom": 57.0, "vibrational_free_energy_meV_per_atom": {"50 K": 57, "100 K": 55, "200 K": 46, "298 K": 28, "600 K": -65, "1000 K": -246}, "vibrational_entropy_J_per_K_mol_atoms": {"50 K": 1.0, "100 K": 4.9, "200 K": 13.8, "298 K": 21.3, "600 K": 36.8, "1000 K": 49.2}, "isochoric_heat_capacity_J_per_K_mol_atoms": {"50 K": 2.7, "100 K": 8.9, "200 K": 16.8, "298 K": 20.4, "600 K": 23.6, "1000 K": 24.4}, "isochoric_specific_heat_at_298_K_J_per_g_K": 0.677, "mean_on_site_force_constant_N_per_m": {"Cu": 381, "F": 138}, "rms_displacement_along_one_axis_at_298_K_Å": {"Cu": 0.068, "F": 0.103}, "rms_displacement_along_one_axis_at_0_K_Å": {"Cu": 0.036, "F": 0.062}}, "ground_state": {"method": "r²SCAN", "program": "dft", "energy_above_hull_meV_per_atom": 12, "magnetic_order": "antiferromagnetic"}, "notes_on_the_results": {"notes": ["The zone's boundary is listed only where a wave doubles the cell. The softest mode there has 51% of its kinetic energy on Cu and 49% on F, and moves the atoms mostly across the wavevector.", "The forces are those of its calculated antiferromagnetic order at 0 K.", "The remaining notes are on the crystal's structure and ground state.", "The crystal lies 12 meV per atom above another structure of this formula, one from our own calculations in space group R-3c.", "Without a U, the gap in r²SCAN of a compound with moments on an open d shell can be several times too narrow."]}, "run_times": {"this_property": ["r²SCAN single point, 23 runs (spin-polarised): from 24 s (32 atoms, 108 k-points) to 2.4 min (64 atoms, 54 k-points) on 16 vCPUs, summing to 29 min.", "PBEsol+U single point (32 atoms, 32 k-points, spin-polarised): 11 s on 4 vCPUs (AMD EPYC).", "PBEsol+U single point (32 atoms, 5×5×5 k-mesh, spin-polarised): 8 s on 16 vCPUs (AMD EPYC).", "PBEsol+U relaxation (32 atoms, 32 k-points, spin-polarised, 4 steps): 9 s on 16 vCPUs (AMD EPYC).", "PBEsol+U single point with band energies, 2 runs (32 atoms, 5×5×5 k-mesh, spin-polarised): 12 s (bands at 16 k-points) and 12 s (bands at 10 k-points) on 16 vCPUs (AMD EPYC).", "PBEsol+U DFPT permittivity and Born charges with their ground state (32 atoms, 54 k-points, further k-points of its own for the field's response, spin-polarised): 67 s on 16 vCPUs (AMD EPYC).", "phonopy, phonon spectrum and thermal properties from given force constants (16 atoms): 4 s on 4 vCPUs (Intel Xeon).", "phonopy, phonon density of states from given force constants (16 atoms): 2 s on 4 vCPUs (Intel Xeon).", "phonopy, phonon dispersion from given force constants (16 atoms): 2 s on 4 vCPUs (Intel Xeon).", "Together these used 8.2 vCPU-hours."]}}